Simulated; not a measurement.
{"material": "amorphous Hf₇₀Zn₃₀ oxide", "nominal_atomic_percent": {"Hf": 25.93, "O": 62.96, "Zn": 11.11}, "how_its_cells_were_made": "The learned potential PET-MAD-S 1.6 cooled 6 melts of about 100 atoms (starting temperature 4200 to 4500 K) at 92 to 99 K/ps, with its pressure corrected to DFT's, to 45% of their starting temperature, and then to 300 K in a few ps. VASP, in r²SCAN+rVV10 without spin, then relaxed each glass's atoms and volume at 0 K. Springs kept the hot anions from pairing. So fast a quench leaves more disorder than a real glass has, and the composition may really crystallise or unmix.", "cell": "Number 5 of 6. One cell's values scatter about the glass's.", "atoms_in_the_cell": {"Hf": 26, "O": 63, "Zn": 11}, "structure": {"method": "A learned potential's quench, last relaxed in r²SCAN+rVV10 by our DFT code.", "cubic_cell_side_angstrom": 10.619, "positions_angstrom": {"Hf": [[8.55, 5.25, 5.55], [4.69, 7.33, 10.55], [8.28, 6.02, 10.11], [0.06, 2.13, 0.52], [3.08, 2.51, 9.54], [0.37, 7.61, 5.35], [3.27, 9.08, 7.26], [2.41, 9.68, 3.58], [7.23, 8.84, 4.71], [3.12, 10.2, 0.2], [1.16, 4.27, 3.64], [6.24, 6.88, 7.02], [2.16, 1.69, 5.78], [10.6, 8.88, 0.57], [5.95, 0.05, 9.22], [4.16, 4.14, 2.22], [0.31, 3.76, 7.23], [0.37, 0.67, 8.18], [5.4, 3.86, 5.3], [9.98, 0.12, 3.38], [8.57, 3.7, 2.51], [3.32, 5.59, 8.21], [8.77, 8.9, 8.23], [6.46, 6.08, 2.77], [3.48, 6.84, 5.04], [1.12, 5.27, 0.19]], "O": [[7.93, 6.8, 8.21], [1.6, 6.18, 4.4], [7.51, 9.51, 9.75], [6.47, 4.18, 1.79], [6.74, 8.08, 2.83], [5.13, 9.33, 0.26], [9.77, 4.41, 4.14], [3.22, 8.82, 9.25], [2.24, 8.62, 5.39], [9.87, 4.8, 10.24], [9.03, 8.99, 1.79], [4.72, 6.12, 1.54], [1.94, 8.86, 1.15], [5.35, 2.69, 3.51], [5.0, 6.73, 8.65], [4.29, 0.96, 9.85], [7.2, 4.43, 9.53], [4.07, 2.52, 6.01], [3.46, 0.28, 4.88], [1.71, 0.88, 10.03], [0.5, 8.85, 3.55], [10.35, 9.86, 9.47], [7.29, 4.42, 4.11], [6.71, 2.18, 5.96], [9.83, 7.49, 9.73], [1.93, 2.47, 7.84], [0.05, 0.34, 1.44], [6.7, 7.04, 0.26], [6.13, 10.45, 4.44], [8.4, 5.77, 1.88], [1.32, 5.06, 8.61], [0.4, 6.85, 1.38], [2.9, 6.23, 10.18], [2.76, 3.04, 3.35], [10.41, 5.78, 6.51], [8.87, 9.88, 4.73], [4.23, 5.4, 6.34], [8.95, 0.22, 7.63], [3.36, 0.18, 2.1], [2.03, 0.03, 7.14], [4.99, 10.29, 7.55], [2.38, 7.08, 7.17], [1.46, 3.67, 5.56], [10.44, 8.43, 7.1], [0.04, 1.74, 6.43], [3.53, 7.97, 3.3], [8.69, 1.77, 3.4], [4.71, 5.34, 3.91], [1.07, 0.76, 4.15], [8.65, 2.52, 0.76], [4.28, 3.84, 8.58], [4.29, 3.13, 0.55], [10.25, 2.36, 9.08], [6.81, 6.72, 5.04], [2.27, 5.12, 2.01], [6.67, 4.83, 6.69], [4.71, 8.06, 6.12], [1.69, 3.34, 0.1], [8.96, 3.68, 6.9], [0.05, 3.49, 2.04], [6.71, 1.9, 9.17], [7.26, 8.71, 6.78], [9.21, 7.1, 4.55]], "Zn": [[8.56, 1.71, 6.45], [9.5, 7.19, 2.64], [6.19, 3.23, 0.15], [7.17, 8.84, 1.04], [6.18, 3.53, 8.05], [0.38, 6.82, 8.15], [2.25, 7.08, 2.17], [8.47, 2.92, 9.41], [3.99, 1.43, 3.32], [6.91, 1.52, 3.98], [5.22, 0.75, 5.95]]}}, "density": {"method": "The volume that VASP's r²SCAN+rVV10 gave after the learned potential's quench.", "known_error": "It was 4% from the measured density (root mean square) in 45 oxide glasses and dense films.", "g_per_cm3": 8.83}, "thermal_conductivity": {"method": "Calculated by the harmonic theory of Allen and Feldman, in r²SCAN+rVV10 without spin, by our plane-wave PAW DFT code. That relaxed the cell's atoms again at its volume, to 0.003 eV/Å, and found its force constants by perturbation theory, at 500 eV and Γ. They were interpolated to 4×4×4 wavevectors, with the long-ranged forces of the Born charges. A mode's diffusivity sums its couplings to the others by the heat flux, and we gave that sum's delta function a Gaussian's standard deviation of 1.1 meV, which is four spacings of the lower half of the modes. The modes have Bose–Einstein statistics, and the structure is frozen at every temperature. Anharmonicity, the long free paths of sound waves, any electrons' heat and a film's interfaces are left out.", "known_error": "It usually reads low, and it failed its check on films. For about 55 bulk oxide glasses at room temperature, it gave a median 0.8 of the measured value, and 0.65 to 1.1 for eight in ten. About a quarter of those were measured as diffusivities, which we multiplied by our own heat capacities. For 19 oxide and nitride films the median was 0.8 too, but that range was 0.5 to 1.6, and it predicted the changes between one laboratory's films no better than assuming none. In–Zn and In–Ga–Zn oxides read 0.45 to 0.75, and no oxide of Hf or Zr could be checked. Other temperatures are nearly unchecked, and the cold values can be much lower still, as Si₃N₄'s was at 100 K.", "at_300_k_w_per_m_k": 0.872, "along_x_y_and_z_at_300_k_w_per_m_k": [0.91, 0.878, 0.827], "by_temperature_w_per_m_k": {"100 K": 0.442, "150 K": 0.601, "200 K": 0.722, "250 K": 0.809, "300 K": 0.872, "400 K": 0.949, "500 K": 0.993, "600 K": 1.02}}, "dielectric_response": {"method": "Perturbation theory in r²SCAN+rVV10 by our DFT code, on a shifted 2×2×2 mesh, with the ions' part from the harmonic modes at Γ. One soft mode can dominate that part in a cell.", "known_error": "These weren't themselves checked against measurements. In 356 oxide cells both constants were a median 2% above those of a method in VASP, whose static constant erred by about 25% against measured oxides. That one was 1.6 to 1.8 times too high for five of nine films with much La or Zr, and only 0.4 to 0.6 of the four highest measured constants, those of Nb₂O₅, SrTa₂O₆, LaLuO₃ and a bismuth borate.", "electronic_dielectric_constant": 4.38, "static_dielectric_constant": 21.0, "mean_born_charges_e": {"Hf": 4.96, "O": -2.44, "Zn": 2.24}}, "run_times": ["r²SCAN+rVV10 relaxation, perturbation theory with a field and Allen–Feldman sums in our DFT code (100 atoms): 787 s on 16 vCPUs (AMD EPYC)."]}